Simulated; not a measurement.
{"formula": "Sr2Sn", "space_group": "Pnma", "property": "point defect", "of": {"defect": "Na on Sr's site", "site": ["Sr", "4c", 0.1544, 0.25, 0.5745]}, "method": {"name": "HSE06 supercell at one k-point, with the atoms held where r²SCAN left them after a search in PBEsol, and corrected for its size", "program": "VASP 6.6.1, with our DFT code for the band gap and the permittivities, and pydefect 0.10.1 for the correction"}, "notes": ["Only the nearest neighbours are listed, so longer bonds may be left out.", "A shallow level's depth isn't the hybrid's own, since the model takes its mass and permittivity from the study in r²SCAN."], "caution": "Some of these results are doubtful; see the notes after them.", "values": {"host_band_gap_eV": 0.59, "stable_charges": [0, -1], "transition_levels": [{"charges": "0/-1", "above_valence_band_eV": 0.01, "below_conduction_band_eV": 0.58, "kind": "shallow acceptor"}]}, "structure": {"cell": {"a": 8.462, "b": 5.377, "c": 10.102}, "sites": [["Sr", "4c", 0.0205, 0.25, 0.1793], ["Sr", "4c", 0.1544, 0.25, 0.5745], ["Sn", "4c", 0.2518, 0.25, 0.8941]], "relaxed_in": "r²SCAN", "starting_structure": "a measured one from the Crystallography Open Database"}, "ground_state": {"method": "r²SCAN", "program": "our DFT code", "energy_above_hull_meV_per_atom": 0, "magnetic_order": "none"}, "notes_on_the_results": {"notes": ["Charges from +1 to −1 were calculated, in a supercell of 48 atoms whose images lie 13.2 Å apart. There, at one mean-value k-point, away from Γ, VASP relaxed nine defect structures with PBEsol, and then, with r²SCAN, the best at each charge that the defect held. A relaxation stops, often at its first step in the second functional, once it is predicted to gain under 4 meV more in the first or 8 meV in the second, and that gain is counted. One that runs out of steps may have up to 50 meV left. The size correction (after Kumagai and Oba) uses a static permittivity of 21 to 25 by axis, from our DFT code's perturbation theory with r²SCAN. That functional gives this crystal a direct gap of only 0.52 eV, so the permittivity is a rough one, from a coarse k-mesh that avoids the points of high symmetry. Of two sites it is on the one that is lowest at a charge of −1, by 0.14 eV in PBEsol. Its other charges were started only there, and on another site its levels may differ.", "VASP then ran HSE06 on two of the defect's structures and on the perfect cell, with the atoms held. Those are the states that were stable in r²SCAN or might become so, and the hybrid hasn't tested any other charge. The valence-band top is the perfect cell's highest level, moved by r²SCAN's step from its k-point to the true top, and the gap of 0.6 eV is HSE06's by our DFT code. These values leave out spin–orbit coupling, which narrows the ground state's gap by 0.02 eV.", "As the Fermi level rises through the gap, the defect's charge goes from 0 to −1. (0/−1) is shallow: no deeper state of its hole was found, and a hydrogen-like model with a calculated band mass of 0.4 free-electron masses binds it by roughly 0.011 eV. No positive state was found to be stable in the gap.", "Counting from the valence-band top, the study from r²SCAN's energies, in the same gap, has (0/−1) shallow, about 0.011 eV from the valence-band top by a hydrogen-like model.", "At a charge of −1, it has 4 Sn at 3.34 to 3.39 Å and 8 Sr at 3.82 to 4.00 Å, where Sr had 4 Sn at 3.33 to 3.42 Å and 8 Sr at 3.95 to 4.15 Å.", "In HSE06 some of the charge is in a band at a charge of 0, so that state is left out.", "These further numbers aren't settled. A state at a charge of 0 isn't counted, since some of the charge is in a band. If it is counted, then by HSE06's own states, at 0 and −1, (0/−1) lies 0.12 eV above the valence-band top. The energy of so spread a hole depends on the cell. At its one k-point, the perfect crystal's highest filled level lies 0.09 eV below the valence-band top, and the hole gains up to 0.07 eV by exchange with itself.", "The remaining notes are on the crystal's structure and ground state.", "Learned potentials relaxed some other structures of this formula and put them higher, and DFT didn't calculate them, so one may still be lower.", "At its size, the gap in r²SCAN is typically 20 to 40% too narrow, by our tests, and can be under half the real one."], "on_the_method": {"known_error": "Only two deep acceptors' levels were checked, which were 0.06 and 0.13 eV deeper than measured."}}, "run_times": {"this_property": ["Our DFT code, r²SCAN single point, 2 runs (12 atoms): 14 s (24 k-points) and 25 s (90 k-points) on 4 vCPUs (Intel Xeon).", "Our DFT code, HSE06 single point with band energies (12 atoms, 32 k-points, bands at 2 k-points): 91 s on 32 vCPUs (AMD EPYC).", "Our DFT code, r²SCAN single point with band energies (12 atoms, 54 k-points, bands at 4 k-points): 20 s on 4 vCPUs (Intel Xeon).", "Our DFT code, r²SCAN DFPT permittivity and Born charges with their ground state (12 atoms, 24 k-points): 2.7 min on 16 vCPUs (AMD EPYC).", "Our DFT code, r²SCAN DFPT Γ-point phonons with their ground state (12 atoms, 24 k-points): 6.1 min on 16 vCPUs (AMD EPYC).", "pydefect, finite-size charge corrections, 9 runs: 2 to 3 s each on 4 vCPUs (AMD EPYC), summing to 23 s.", "Its runs, timed or not, include those on the perfect crystal, and the semilocal search for the defect's structures."]}}